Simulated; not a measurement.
{"series": "The ions of ZrCp(OH)ₙ, in the gas", "what_changes": "the number of OH ligands, n", "about": "These values are gathered from the members' own records, and the series may have further members that aren't given here. A pair of members is compared in the methods that have both. The methods disagree on it if two put it in opposite orders, each by more than any stated margin, and it's otherwise too close to tell if one is within that margin. Signs are counted likewise. A percentage is null where the mean size is within the margin. Agreement between methods doesn't show that they're right.", "quantities": [{"quantity": "the vertical ionisation energy, in eV", "methods_and_checks": ["Single points in PySCF, in a triple-zeta basis with diffuse functions (quadruple zeta for CCSD(T)), on ωB97X-D3(BJ) structures, with a shared spin–orbit shift and, unless the value is vertical, zero-point energy. A member may never have been made. The check that follows covers only the members that are marked as within it. On 24 measured vertical ionisation energies of transition metals' compounds (d⁰ and d¹⁰ halides and oxides, metallocenes and two carbonyls), ωB97M-V is off by a mean of 0.22 eV (2.3%), which passes the limit of 5% that was set beforehand, as do its trends."], "members": [{"member": "ZrCp", "note": "The doublet of ZrCp lies too close to its quartet to be sure of its spin.", "ωB97M-V": 5.34, "PBE0-D3(BJ)": 5.48, "r²SCAN-D4": 5.49, "B2GP-PLYP-D3(BJ)": 5.32, "CCSD(T)": 5.43}, {"member": "ZrCp(OH)", "ωB97M-V": 5.66, "PBE0-D3(BJ)": 5.82, "r²SCAN-D4": 5.94, "B2GP-PLYP-D3(BJ)": 5.81, "CCSD(T)": 5.89}, {"member": "ZrCp(OH)2", "ωB97M-V": 5.97, "PBE0-D3(BJ)": 6.0, "r²SCAN-D4": 6.02, "B2GP-PLYP-D3(BJ)": 5.96, "CCSD(T)": 6.03}, {"member": "ZrCp(OH)3", "ωB97M-V": 9.08, "PBE0-D3(BJ)": 8.95, "r²SCAN-D4": 8.75, "B2GP-PLYP-D3(BJ)": 9.09}], "agreement": {"margin": 0.05, "all methods": {"on_each_member's_sign": {"agree": 4, "disagree": 0}, "on_each_pair's_order": {"agree": 6, "disagree": 0}}, "PBE0-D3(BJ) against ωB97M-V": {"on_each_member's_sign": {"agree": 4, "disagree": 0}, "on_each_pair's_order": {"agree": 6, "disagree": 0}, "mean_difference": 0.05, "mean_absolute_difference_as_percent_of_the_mean_size": 1.8, "mean_absolute_difference_in_changes_between_members_as_percent_of_their_mean_size": 8.5}, "r²SCAN-D4 against ωB97M-V": {"on_each_member's_sign": {"agree": 4, "disagree": 0}, "on_each_pair's_order": {"agree": 6, "disagree": 0}, "mean_difference": 0.0375, "mean_absolute_difference_as_percent_of_the_mean_size": 3.1, "mean_absolute_difference_in_changes_between_members_as_percent_of_their_mean_size": 16.7}, "B2GP-PLYP-D3(BJ) against ωB97M-V": {"on_each_member's_sign": {"agree": 4, "disagree": 0}, "on_each_pair's_order": {"agree": 6, "disagree": 0}, "mean_difference": 0.0325, "mean_absolute_difference_as_percent_of_the_mean_size": 0.7, "mean_absolute_difference_in_changes_between_members_as_percent_of_their_mean_size": 4.6}, "CCSD(T) against ωB97M-V": {"on_each_member's_sign": {"agree": 3, "disagree": 0}, "on_each_pair's_order": {"agree": 3, "disagree": 0}, "mean_difference": 0.127, "mean_absolute_difference_as_percent_of_the_mean_size": 2.2, "mean_absolute_difference_in_changes_between_members_as_percent_of_their_mean_size": 27.0}}}, {"quantity": "the adiabatic ionisation energy, in eV", "methods_and_checks": ["Single points in PySCF, in a triple-zeta basis with diffuse functions (quadruple zeta for CCSD(T)), on ωB97X-D3(BJ) structures, with a shared spin–orbit shift and, unless the value is vertical, zero-point energy. A member may never have been made. Each ion has the lowest form that any start reached. Other isomers weren't searched for, and may lie lower. The check that follows covers only the members that are marked as within it. On 23 measured adiabatic ionisation energies of transition metals' compounds (small oxides, carbonyls, Cp compounds and three monofluorides), ωB97M-V is off by a mean of 0.22 eV (2.9%), which passes the limit of 5% that was set beforehand, as do its trends."], "members": [{"member": "ZrCp", "note": "The doublet of ZrCp lies too close to its quartet to be sure of its spin.", "ωB97M-V": 5.34, "PBE0-D3(BJ)": 5.48, "r²SCAN-D4": 5.5, "B2GP-PLYP-D3(BJ)": 5.32, "CCSD(T)": 5.44}, {"member": "ZrCp(OH)", "ωB97M-V": 5.64, "PBE0-D3(BJ)": 5.78, "r²SCAN-D4": 5.9, "B2GP-PLYP-D3(BJ)": 5.79, "CCSD(T)": 5.86}, {"member": "ZrCp(OH)2", "ωB97M-V": 5.91, "PBE0-D3(BJ)": 5.92, "r²SCAN-D4": 5.98, "B2GP-PLYP-D3(BJ)": 5.91, "CCSD(T)": 5.97}, {"member": "ZrCp(OH)3", "ωB97M-V": 8.21, "PBE0-D3(BJ)": 8.15, "r²SCAN-D4": 8.04, "B2GP-PLYP-D3(BJ)": 8.25}], "agreement": {"margin": 0.05, "all methods": {"on_each_member's_sign": {"agree": 4, "disagree": 0}, "on_each_pair's_order": {"agree": 6, "disagree": 0}}, "PBE0-D3(BJ) against ωB97M-V": {"on_each_member's_sign": {"agree": 4, "disagree": 0}, "on_each_pair's_order": {"agree": 6, "disagree": 0}, "mean_difference": 0.0575, "mean_absolute_difference_as_percent_of_the_mean_size": 1.4, "mean_absolute_difference_in_changes_between_members_as_percent_of_their_mean_size": 8.2}, "r²SCAN-D4 against ωB97M-V": {"on_each_member's_sign": {"agree": 4, "disagree": 0}, "on_each_pair's_order": {"agree": 6, "disagree": 0}, "mean_difference": 0.08, "mean_absolute_difference_as_percent_of_the_mean_size": 2.6, "mean_absolute_difference_in_changes_between_members_as_percent_of_their_mean_size": 15.5}, "B2GP-PLYP-D3(BJ) against ωB97M-V": {"on_each_member's_sign": {"agree": 4, "disagree": 0}, "on_each_pair's_order": {"agree": 6, "disagree": 0}, "mean_difference": 0.0425, "mean_absolute_difference_as_percent_of_the_mean_size": 0.8, "mean_absolute_difference_in_changes_between_members_as_percent_of_their_mean_size": 6.2}, "CCSD(T) against ωB97M-V": {"on_each_member's_sign": {"agree": 3, "disagree": 0}, "on_each_pair's_order": {"agree": 3, "disagree": 0}, "mean_difference": 0.127, "mean_absolute_difference_as_percent_of_the_mean_size": 2.2, "mean_absolute_difference_in_changes_between_members_as_percent_of_their_mean_size": 28.1}}}, {"quantity": "the adiabatic electron affinity, in eV", "methods_and_checks": ["Single points in PySCF, in a triple-zeta basis with diffuse functions (quadruple zeta for CCSD(T)), on ωB97X-D3(BJ) structures, with a shared spin–orbit shift and, unless the value is vertical, zero-point energy. A member may never have been made. Each ion has the lowest form that any start reached. Other isomers weren't searched for, and may lie lower. The check that follows covers only the members that are marked as within it. On 36 measured adiabatic electron affinities of transition metals' compounds (mostly oxides and carbonyls, with only two halides), ωB97M-V is off by a mean of 0.20 eV (9.8%), which passes the limit of 12% that was set beforehand, as do its trends."], "members": [{"member": "ZrCp", "note": "The doublet of ZrCp lies too close to its quartet to be sure of its spin. In ωB97M-V, ZrCp⁻ is a mixture of spins (⟨S²⟩ is 2.20, against 2.00 for a pure triplet), and no energy is corrected for that.", "ωB97M-V": 0.64, "PBE0-D3(BJ)": 0.61, "r²SCAN-D4": 0.65, "B2GP-PLYP-D3(BJ)": 0.67, "CCSD(T)": 0.88}, {"member": "ZrCp(OH)", "note": "The methods disagree on the spin of ZrCp(OH)⁻: the doublet is lower in ωB97M-V, by up to 0.18 eV. The relaxed ZrCp(OH)⁻ is taken as the quartet in every method.", "ωB97M-V": 0.2, "PBE0-D3(BJ)": 0.36, "r²SCAN-D4": 0.4, "B2GP-PLYP-D3(BJ)": 0.2, "CCSD(T)": 0.3}, {"member": "ZrCp(OH)2", "note": "The lowest form found of ZrCp(OH)2⁻ doesn't hold its electron in ωB97M-V."}, {"member": "ZrCp(OH)3", "note": "In ωB97M-V the anion lies above the neutral and a free electron, so it's at best metastable.", "ωB97M-V": -0.48, "PBE0-D3(BJ)": -0.45, "r²SCAN-D4": -0.35, "B2GP-PLYP-D3(BJ)": -0.5}], "agreement": {"margin": 0.05, "all methods": {"on_each_member's_sign": {"agree": 3, "disagree": 0}, "on_each_pair's_order": {"agree": 3, "disagree": 0}}, "PBE0-D3(BJ) against ωB97M-V": {"on_each_member's_sign": {"agree": 3, "disagree": 0}, "on_each_pair's_order": {"agree": 3, "disagree": 0}, "mean_difference": 0.0533, "mean_absolute_difference_as_percent_of_the_mean_size": 16.7, "mean_absolute_difference_in_changes_between_members_as_percent_of_their_mean_size": 17.0}, "r²SCAN-D4 against ωB97M-V": {"on_each_member's_sign": {"agree": 3, "disagree": 0}, "on_each_pair's_order": {"agree": 3, "disagree": 0}, "mean_difference": 0.113, "mean_absolute_difference_as_percent_of_the_mean_size": 25.8, "mean_absolute_difference_in_changes_between_members_as_percent_of_their_mean_size": 17.0}, "B2GP-PLYP-D3(BJ) against ωB97M-V": {"on_each_member's_sign": {"agree": 3, "disagree": 0}, "on_each_pair's_order": {"agree": 3, "disagree": 0}, "mean_difference": 0.00333, "mean_absolute_difference_as_percent_of_the_mean_size": 3.8, "mean_absolute_difference_in_changes_between_members_as_percent_of_their_mean_size": 4.5}, "CCSD(T) against ωB97M-V": {"on_each_member's_sign": {"agree": 2, "disagree": 0}, "on_each_pair's_order": {"agree": 1, "disagree": 0}, "mean_difference": 0.17, "mean_absolute_difference_as_percent_of_the_mean_size": 40.5, "mean_absolute_difference_in_changes_between_members_as_percent_of_their_mean_size": 31.8}}}, {"quantity": "the peak of the total cross section for ionisation by electrons, in Å²", "methods_and_checks": ["The binary-encounter-Bethe (BEB) model, on PySCF's Hartree–Fock orbitals with its threshold moved to DFT's ionisation energy, or on G₀W₀'s levels from ωB97X-D3(BJ). Both have core potentials beyond Ne. On 1 measured peak cross section of a transition metal's compound, BEB on Hartree–Fock's levels is off by 0.30 Å² (2.0%), but that is too few to judge."], "members": [{"member": "ZrCp", "note": "The doublet of ZrCp lies too close to its quartet to be sure of its spin.", "BEB on Hartree–Fock's levels": 18.8, "BEB on G₀W₀'s levels": 20.4}, {"member": "ZrCp(OH)", "BEB on Hartree–Fock's levels": 18.0, "BEB on G₀W₀'s levels": 20.6}, {"member": "ZrCp(OH)2", "BEB on Hartree–Fock's levels": 18.9, "BEB on G₀W₀'s levels": 21.8}, {"member": "ZrCp(OH)3", "BEB on Hartree–Fock's levels": 19.5, "BEB on G₀W₀'s levels": 22.8}], "agreement": {"BEB on G₀W₀'s levels against BEB on Hartree–Fock's levels": {"on_each_member's_sign": {"agree": 4, "disagree": 0}, "on_each_pair's_order": {"agree": 5, "disagree": 1}, "mean_difference": 2.6, "mean_absolute_difference_as_percent_of_the_mean_size": 13.8, "mean_absolute_difference_in_changes_between_members_as_percent_of_their_mean_size": 117.4}}}, {"quantity": "the mean static electronic polarisability, in Å³", "methods_and_checks": ["ωB97M-V without its VV10 term, in PySCF, with all electrons in x2c-TZVPPall and diffuse functions. The polarisability is the electronic part alone, from the dipole in small static fields. The check that follows covers only the members that are marked as within it. On 16 measured polarisabilities (of hydrides, halides, three metallocenes and OsO4), ωB97M-V is off by a mean of 0.31 Å³ (3.6%), which passes the limit of 6% that was set beforehand, as do its trends."], "members": [{"member": "ZrCp", "note": "The doublet of ZrCp lies too close to its quartet to be sure of its spin.", "ωB97M-V": 30.4}, {"member": "ZrCp(OH)", "ωB97M-V": 17.8}, {"member": "ZrCp(OH)2", "ωB97M-V": 15.5}, {"member": "ZrCp(OH)3", "ωB97M-V": 15.2}]}]}